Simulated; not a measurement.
{"formula": "Ba3InGa2O8", "space_group": "C2/m", "property": "electric field gradients and quadrupole couplings", "method": {"name": "r²SCAN", "program": "dft", "known_error": "In our tests on 74 crystals, none a known magnet or with a U, 83 quadrupole couplings lay typically 10% from the measured ones, but small ones can be far off, and in four salts with nearly degenerate d orbitals Fe's Mössbauer splittings were mostly 1.6 to 3 times too large."}, "notes": ["The gradients are for atoms at rest. Vzz is the tensor's principal value of largest size. A coupling is the size of eQVzz/h, for the isotope's tabulated quadrupole moment Q (Stone, IAEA, INDC(NDS)-0833, 2021). A site's number counts its element's sites in the structure's order.", "Spin–orbit coupling is left out, which can move the gradients at and beside In. In our tests it moved some heavy elements' by next to nothing, and Bi's in Bi₂Se₃ by over half.", "The gradients are those of the magnetic state, whose order, uneven filling of the orbitals or slight distortion can give a site a gradient or an asymmetry that the structure's symmetry forbids. Where it makes a site's atoms differ, the largest is given. An NQR line leaves out the hyperfine field of that order, which would split it.", "The remaining notes are on the crystal's structure and ground state.", "Where the moments lie on non-metals, the gap in r²SCAN can be far narrower than a hybrid functional's.", "r²SCAN can choose the wrong magnetic order, or give one to a crystal that really has none."], "caution": "Some of these results are doubtful; see the notes after them.", "values": {"sites": {"Ba1": {"Vzz_1e21_V_per_m2": -19.0, "asymmetry": 0.87, "isotope": "137Ba", "quadrupole_coupling_size_MHz": 108, "highest_NQR_line_MHz": 60.7}, "Ba2": {"Vzz_1e21_V_per_m2": 6.3, "asymmetry": 0.31, "isotope": "137Ba", "quadrupole_coupling_size_MHz": 36.0, "highest_NQR_line_MHz": 18.3}, "In": {"Vzz_1e21_V_per_m2": 4.49, "asymmetry": 0.89, "isotope": "115In", "quadrupole_coupling_size_MHz": 83.8, "highest_NQR_line_MHz": 13.0}, "Ga": {"Vzz_1e21_V_per_m2": -2.72, "asymmetry": 0.24, "Vzz_axis": "at 15° to its shortest bond (to O)", "isotope": "69Ga", "quadrupole_coupling_size_MHz": 11.2, "highest_NQR_line_MHz": 5.67}, "O1": {"Vzz_1e21_V_per_m2": 7.97, "asymmetry": 0.15, "isotope": "17O", "quadrupole_coupling_size_MHz": 4.93, "highest_NQR_line_MHz": 1.47}, "O2": {"Vzz_1e21_V_per_m2": 10.4, "asymmetry": 0.73, "isotope": "17O", "quadrupole_coupling_size_MHz": 6.42, "highest_NQR_line_MHz": 1.78}, "O3": {"Vzz_1e21_V_per_m2": 8.09, "asymmetry": 0.13, "isotope": "17O", "quadrupole_coupling_size_MHz": 5.01, "highest_NQR_line_MHz": 1.5}}}, "structure": {"cell": {"a": 10.165, "b": 5.835, "c": 7.467, "beta": 93.72}, "sites": [["Ba", "2a", 0, 0, 0], ["Ba", "4i", 0.3334, 0, 0.3398], ["In", "2c", 0, 0, 0.5], ["Ga", "4i", 0.3388, 0, 0.7707], ["O", "4i", 0.1597, 0, 0.7173], ["O", "4i", 0.3868, 0, 0.0111], ["O", "8j", 0.0951, 0.2473, 0.3404]], "relaxed_in": "r²SCAN", "starting_structure": "a calculated one from the Alexandria database"}, "ground_state": {"method": "r²SCAN", "program": "dft", "energy_above_hull_meV_per_atom": 73, "magnetic_order": "ferromagnetic", "kind_of_order_is_decided_in_this_method": false}, "notes_on_the_results": {"notes": ["By Löwdin's projections, Ga's p orbital along the axis of Vzz holds 0.47 electrons, and the two across it 0.46 each on average. These counts move charge from anions to cations, so they compare only between sites with like neighbours, and to about 0.03 electron. In our tests an imbalance of under 0.2 electron followed the gradient poorly.", "Where the asymmetry is near 1, Vzz's sign and axis say little.", "The remaining notes are on the crystal's structure and ground state.", "The crystal's relaxation began in space group P-3m1 with 14 atoms in the primitive cell, and didn't keep that symmetry.", "The magnetic order is undecided, since the lowest states are too close to rank with confidence.", "The gap depends on the order: in r²SCAN and on the same k-points, another state, with opposed spins and no net moment, has a gap that is 0.09 eV wider."]}, "run_times": {"this_property": ["r²SCAN single point with electric field gradients (28 atoms, 288 k-points, spin-polarised): 2.3 min on 16 vCPUs (Intel Xeon).", "r²SCAN single point (28 atoms, 288 k-points, spin-polarised): 3.4 min on 16 vCPUs (Intel Xeon).", "Together these used 90 vCPU-minutes."]}}